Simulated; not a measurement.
{"formula": "Zr6MoPd", "space_group": "I4/mmm", "property": "Bader charges", "method": {"name": "r²SCAN, with Bader's analysis of the density", "program": "our DFT code", "known_error": "In our tests on over 100 crystals, our DFT code's and VASP's mean charges of an element differed by 0.01 e in the median, and by about 0.3 e at most, in perchlorates, where our DFT code's match a calculation with all the electrons."}, "notes": ["Sites are numbered by element in the order of the structure's list, and are given only where an element's atoms differ by 0.05 e or more.", "A Bader charge is not an oxidation state: in a salt it's usually smaller, and in an alloy it also counts how the atoms share the space.", "Our own script averages the atoms' charges, and gives any maximum of the density on a bond between two like atoms of a non-metal or metalloid to those atoms.", "Electrons between the atoms, as in an electride, count as an atom's unless the density has a maximum there."], "structure": {"cell": {"a": 4.707, "c": 15.003}, "sites": [["Zr", "4e", 0, 0, 0.2429], ["Zr", "8g", 0, 0.5, 0.1101], ["Mo", "2a", 0, 0, 0], ["Pd", "2b", 0, 0, 0.5]], "relaxed_in": "r²SCAN", "starting_structure": "a calculated one from the Alexandria database"}, "values": {"mean_charges_e": {"Zr": 0.49, "Mo": -1.29, "Pd": -1.63}, "charges_of_unlike_sites_e": {"Zr1": -0.04, "Zr2": 0.75}, "mean_basin_volumes_Å3": {"Zr": 19.9, "Mo": 23.5, "Pd": 23.3}}, "ground_state": {"method": "r²SCAN", "program": "our DFT code", "energy_above_hull_meV_per_atom": 67, "magnetic_order": "none"}, "run_times": {"this_property": ["Our DFT code, r²SCAN single point with Bader charges (8 atoms, 512 k-points): 32 s on 4 vCPUs (AMD EPYC)."]}}